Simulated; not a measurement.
{"formula": "Sc4Mo3", "space_group": "Cmme", "property": "relaxed structure and formation energy", "method": {"name": "r²SCAN", "program": "dft", "known_error": "On alloys and other crystals with few anions or none in our tests, it missed measured formation enthalpies by 0.05 eV per atom and volumes by 1.5% on average. Its competing phases and elements may have used any of our builds. Put on one zero, their energies agreed within 0.13 meV per atom in nine of ten, but about one magnetic run in fifty ended in another state."}, "notes": ["A learned potential took the relaxation's first steps, and DFT finished it. No distortion of lower symmetry was looked for, except any that an order of spins or orbitals brings, so the crystal may be unstable against one.", "The hull is built from a list of measured and predicted phases of these elements, in the same method. Most of those were relaxed by a learned potential and then loosely by DFT, which in a few left the potential's cell as it was.", "In our tests the cohesive energies of 22 transition metals missed by 0.4 eV per atom on average, and a compound carries its elements' errors in proportion.", "The states at the Fermi level are averaged over about 0.1 eV.", "A label such as Sc1 counts that element's sites, in the structure's order.", "The formation energy is relative to hcp Sc (ferromagnetic in r²SCAN, unlike the real metal; the moments lower that metal by about 40 meV per Sc atom) and bcc Mo.", "Our list of phases has no other structure of this formula, so none was compared.", "r²SCAN can give a metal moments that are too large, or that the real one lacks, and can choose the wrong order."], "structure": {"cell": {"a": 4.594, "b": 26.715, "c": 4.614}, "sites": [["Sc", "8m", 0, 0.0913, 0.2487], ["Sc", "8m", 0, 0.1878, 0.7419], ["Mo", "4g", 0, 0.25, 0.2215], ["Mo", "8m", 0, 0.0258, 0.7496]], "relaxed_in": "r²SCAN", "before_relaxation": {"source": "a calculated one from the Alexandria database", "space_group": "I4/mmm", "cell": {"a": 3.255, "c": 26.58}, "sites": [["Sc", "4e", 0, 0, 0.1577], ["Sc", "4e", 0, 0, 0.4386], ["Mo", "2a", 0, 0, 0], ["Mo", "4e", 0, 0, 0.2763]]}}, "values": {"formation_energy_eV_per_atom": 0.099, "energy_above_hull_meV_per_atom": 99, "cohesive_energy_eV_per_atom": 4.62, "band_gap_eV": 0.0, "states_at_fermi_level_per_eV_per_atom": 0.81, "unenhanced_sommerfeld_coefficient_mJ_per_K2_per_mol_of_atoms": 1.91, "density_g_per_cm3": 5.49, "volume_Å3_per_atom": 20.23, "magnetic_order": "antiferromagnetic", "kind_of_order_is_decided_in_this_method": true, "net_moment_μB_per_formula_unit": 0.0, "dimensions_of_bonding": 3, "is_polar": false, "nearest_neighbours_Å": {"Mo–Mo": 2.68, "Sc–Mo": 2.77}, "neighbours": {"Sc1": "5 Mo (3 at 2.89, 1 at 2.90 and 1 at 3.13 Å) and 8 Sc at 3.25 to 3.48 Å", "Sc2": "4 Mo (1 at 2.77, 2 at 2.84 and 1 at 2.92 Å) and 9 Sc at 3.20 to 3.48 Å", "Mo1": "8 Sc (2 at 2.77, 4 at 2.84 and 2 at 2.92 Å) and 2 Mo at 3.07 Å", "Mo2": "8 Mo (4 at 2.68 to 2.69 and 4 at 3.25 to 3.26 Å) and 5 Sc (3 at 2.89, 1 at 2.90 and 1 at 3.13 Å)"}, "lowest_mixture_of_other_formulas": [{"formula": "Sc", "share_of_atoms": 0.571}, {"formula": "Mo", "share_of_atoms": 0.429}], "energy_above_that_mixture_meV_per_atom": 99}, "notes_on_the_results": {"notes": ["The crystal's relaxation began in space group I4/mmm with 7 atoms in the primitive cell, and didn't keep that symmetry.", "Against the structure on which the magnetic orders were first compared, the lowest one's relaxation shifts atoms by up to 0.13 Å."]}, "run_times": {"relaxation_and_ground_state": ["The learned potential PET-MAD, first guess at the structure, which DFT may not use (7 atoms): 19 s on 4 vCPUs (AMD EPYC).", "r²SCAN single point, 7 runs: from 5 s (7 atoms, 256 k-points, light settings) to 39 s (7 atoms, 675 k-points, spin-polarised) on 4 vCPUs (AMD EPYC), summing to 2.1 min.", "r²SCAN single point, 7 runs (spin-polarised): from 19 s (14 atoms, 196 k-points, light settings) to 68 s (28 atoms, 288 k-points) on 16 vCPUs (AMD EPYC), summing to 4.9 min.", "r²SCAN relaxation, 5 runs (spin-polarised): from 14 s (7 atoms, 256 k-points, 6 steps) to 2.6 min (28 atoms, 80 k-points, 8 steps) on 16 vCPUs (AMD EPYC), summing to 5.2 min.", "r²SCAN single point (14 atoms, 128 k-points, spin-polarised, light settings): 36 s on 16 vCPUs (AMD EPYC).", "r²SCAN single point with band energies (28 atoms, 288 k-points, bands at 102 k-points, spin-polarised): 2.9 min on 16 vCPUs (AMD EPYC).", "Together these used 3.8 vCPU-hours."]}}